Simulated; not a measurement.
{"material": "amorphous Al₆₆Si₂₈Hf₆ oxynitride with 26% N", "family": "amorphous high-κ oxides", "design": {"base": "Al", "second": "Hf", "second_percent": 6, "third": "Si", "third_percent": 28, "fourth": null, "fourth_percent": 0, "nitrogen": 26}, "nominal_atomic_percent": {"Al": 26.64, "Hf": 2.42, "N": 15.51, "O": 44.14, "Si": 11.3}, "method": "One cell of this glass, which learned potentials quenched from the melt and DFT then relaxed. One cell's values scatter about the glass's. Springs kept the hot anions from pairing. So fast a quench leaves more disorder than a real glass has, and the composition may really crystallise or unmix. VASP then calculated the cells in r²SCAN+rVV10 at one k-point, without spin. A cell counts as relaxed if no force is over 0.15 eV/Å. A learned potential proposes how the ions follow a strain or a field, and directions in which it slides are pinned. That can leave one cell's modulus a fifth too high. The moduli are Voigt's averages, an upper bound. Neighbours are counted within 1.32 times the cation's usual distance to its three nearest anions, and their means are over the cations. The mean bond length averages each kind of bond's median. The formation energy is from the elements' crystals and molecules, whose runs had their own cutoff and k-meshes, with no correction. The electrons' responses are plain r²SCAN's. The spectrum is of independent electrons on a finer mesh, with the empty bands raised by HSE06's shift. Tauc's line is fitted where α is 30,000 to 200,000 per cm, and no gap is given where it ends well below the cells' lowest transitions. The index is at 633 nm, from ε∞ in a finite field, with that spectrum's dispersion.", "check_against_measurements": {"summary": "Against measurements on dense films and bulk glasses of oxides and oxynitrides, this method's mean error, and its root-mean-square error in a change, were: density 1% low and 5% (45 cases); Young's modulus 18% low and 21% (29 cases); index 1% high and 3% (34 cases); dielectric constant κ 3% low and 37% (76 cases); Tauc gap 13% low and 23% (31 cases, and 1 with no value). Over amorphous materials of all sorts, they were 1% high and 2% for 50 bond lengths, and 1% high and 13% for 53 coordination numbers. No formation energy or thermal conductivity was compared.", "properties": {"density": {"bar": "met", "least_change_taken_as_resolved": "12%"}, "Young's modulus": {"bar": "missed, with an error in a change of 21% (23% among films), against a bar of 11% and 64% for predicting no change", "least_change_taken_as_resolved": "26%"}, "refractive index": {"bar": "missed, with an error in a change of 4.1% among films, against a bar of 3.5% and 19% for predicting no change", "least_change_taken_as_resolved": "7%"}, "dielectric constant κ": {"bar": "missed, with an error in a change of 37% (45% among films), against a bar of 15% and 90% for predicting no change", "least_change_taken_as_resolved": "57%"}, "Tauc gap": {"bar": "missed, with an error in a change of 23%, against a bar of 9% and 39% for predicting no change", "least_change_taken_as_resolved": "26%"}, "mean bond length": {"bar": "missed, with an error in a change of 2.7% among films, against a bar of 2% and 22% for predicting no change", "least_change_taken_as_resolved": "4%"}, "mean coordination number": {"bar": "missed, with an error in a change of 13% (15% among films), against a bar of 10% and 69% for predicting no change", "least_change_taken_as_resolved": "17%"}}}, "atoms_in_the_cell": {"Al": 27, "Hf": 2, "N": 15, "O": 44, "Si": 11}, "density_g_per_cm3": 3.535, "youngs_modulus_gpa": 179.723, "mean_coordination": 4.35, "mean_bond_length_angstrom": 1.814, "formation_energy_ev_per_atom": -2.652, "bulk_modulus_gpa": 143.306, "shear_modulus_gpa": 69.607, "failures": [], "structure_from_the_learned_potential": {"cubic_cell_side_angstrom": 10.278, "positions_angstrom": {"Al": [[0.467, 1.59, 9.232], [4.803, 7.197, 3.899], [2.511, 8.798, 5.167], [0.593, 9.302, 7.795], [6.574, 9.293, 1.251], [8.464, 7.775, 9.383], [2.473, 9.024, 9.742], [6.182, 1.653, 2.81], [5.228, 2.766, 7.289], [8.105, 2.192, 0.512], [2.132, 2.907, 6.811], [9.325, 2.959, 7.136], [0.434, 3.715, 1.251], [8.065, 4.858, 2.143], [5.133, 4.522, 3.487], [2.901, 5.364, 5.243], [7.714, 4.554, 9.738], [4.737, 9.75, 4.034], [3.74, 5.279, 8.41], [0.828, 0.675, 5.016], [1.42, 9.462, 2.285], [4.971, 3.493, 0.262], [8.037, 0.85, 5.404], [5.043, 0.704, 9.541], [0.558, 6.557, 5.758], [4.233, 0.225, 7.179], [0.518, 6.055, 2.872]], "Hf": [[7.929, 7.969, 5.071], [7.608, 0.163, 8.279]], "N": [[8.905, 6.338, 2.761], [8.907, 3.91, 0.726], [10.175, 6.02, 7.38], [1.029, 5.219, 4.553], [0.654, 2.504, 7.689], [4.092, 9.487, 8.873], [9.062, 3.62, 5.411], [5.505, 7.882, 0.501], [7.841, 1.314, 2.056], [9.463, 0.781, 4.388], [1.289, 2.408, 0.309], [5.748, 1.093, 7.864], [4.131, 5.262, 0.346], [1.579, 2.438, 4.976], [1.456, 5.232, 1.578]], "O": [[1.263, 10.271, 9.09], [2.58, 7.575, 0.523], [2.259, 7.114, 5.675], [3.627, 3.827, 4.181], [4.295, 1.266, 4.167], [8.295, 4.12, 8.003], [1.791, 9.951, 3.925], [2.543, 10.155, 1.04], [7.005, 4.406, 3.683], [2.89, 4.582, 6.857], [6.249, 3.668, 6.153], [7.511, 9.608, 6.098], [1.334, 9.827, 6.311], [3.585, 1.91, 6.917], [6.797, 5.417, 0.867], [10.105, 3.46, 2.93], [9.883, 7.875, 5.187], [5.157, 6.107, 2.573], [8.397, 9.041, 3.098], [0.006, 0.117, 1.84], [5.628, 10.215, 2.512], [4.584, 5.823, 4.884], [7.79, 6.2, 8.861], [6.046, 8.329, 4.244], [2.026, 5.582, 9.201], [5.348, 3.171, 2.175], [3.565, 8.378, 3.616], [8.946, 1.316, 9.477], [9.197, 8.999, 8.249], [2.596, 2.102, 2.466], [6.92, 1.93, 4.506], [7.722, 6.321, 6.193], [4.72, 3.812, 8.627], [6.66, 3.04, 10.043], [6.566, 0.214, 10.226], [4.057, 9.517, 5.772], [1.589, 7.941, 8.338], [8.331, 1.53, 6.962], [0.505, 7.908, 2.344], [10.015, 6.964, 9.902], [4.601, 6.812, 8.318], [4.043, 1.855, 0.198], [6.752, 8.523, 8.564], [8.209, 8.374, 0.803]], "Si": [[5.379, 6.279, 0.957], [2.539, 1.567, 0.961], [3.06, 2.316, 3.975], [0.252, 3.643, 4.464], [2.524, 5.947, 0.546], [7.392, 3.495, 5.018], [5.218, 8.105, 9.065], [9.047, 0.435, 2.811], [0.753, 6.569, 8.729], [8.504, 5.682, 7.446], [9.109, 7.876, 2.134]]}}, "structure_relaxed_by_dft": {"cubic_cell_side_angstrom": 10.274, "positions_angstrom": {"Al": [[0.465, 1.589, 9.233], [4.798, 7.194, 3.901], [2.508, 8.798, 5.163], [0.595, 9.302, 7.794], [6.575, 9.297, 1.253], [8.447, 7.777, 9.37], [2.478, 9.027, 9.74], [6.163, 1.655, 2.818], [5.225, 2.772, 7.291], [8.103, 2.189, 0.516], [2.131, 2.903, 6.81], [9.315, 2.944, 7.131], [0.438, 3.719, 1.252], [8.07, 4.845, 2.14], [5.138, 4.521, 3.496], [2.906, 5.366, 5.252], [7.707, 4.545, 9.731], [4.73, 9.75, 4.023], [3.733, 5.278, 8.416], [0.821, 0.677, 5.023], [1.428, 9.453, 2.286], [4.976, 3.497, 0.268], [8.018, 0.829, 5.407], [5.045, 0.71, 9.532], [0.561, 6.562, 5.759], [4.232, 0.228, 7.174], [0.52, 6.057, 2.884]], "Hf": [[7.926, 7.963, 5.051], [7.606, 0.164, 8.283]], "N": [[8.901, 6.334, 2.76], [8.912, 3.907, 0.715], [10.17, 6.013, 7.378], [1.038, 5.218, 4.557], [0.649, 2.474, 7.671], [4.096, 9.485, 8.866], [9.063, 3.623, 5.412], [5.508, 7.881, 0.501], [7.826, 1.303, 2.056], [9.451, 0.764, 4.389], [1.293, 2.419, 0.303], [5.747, 1.092, 7.849], [4.127, 5.268, 0.346], [1.579, 2.441, 4.968], [1.458, 5.233, 1.588]], "O": [[1.264, 10.266, 9.094], [2.568, 7.585, 0.527], [2.264, 7.117, 5.677], [3.627, 3.833, 4.183], [4.308, 1.276, 4.158], [8.294, 4.108, 8.0], [1.793, 9.962, 3.924], [2.543, 10.161, 1.043], [7.01, 4.401, 3.678], [2.88, 4.581, 6.865], [6.239, 3.67, 6.143], [7.498, 9.584, 6.101], [1.34, 9.82, 6.309], [3.584, 1.915, 6.918], [6.793, 5.403, 0.864], [10.098, 3.471, 2.927], [9.88, 7.874, 5.182], [5.159, 6.103, 2.577], [8.38, 9.03, 3.09], [0.002, 0.098, 1.836], [5.618, 10.213, 2.506], [4.588, 5.821, 4.89], [7.786, 6.19, 8.854], [6.044, 8.328, 4.23], [2.022, 5.581, 9.205], [5.345, 3.175, 2.179], [3.557, 8.373, 3.608], [8.946, 1.314, 9.48], [9.195, 9.0, 8.242], [2.605, 2.114, 2.464], [6.92, 1.926, 4.507], [7.724, 6.315, 6.178], [4.718, 3.817, 8.63], [6.658, 3.031, 10.044], [6.565, 0.215, 10.213], [4.056, 9.524, 5.759], [1.585, 7.939, 8.339], [8.325, 1.52, 6.959], [0.511, 7.902, 2.356], [9.998, 6.961, 9.897], [4.596, 6.811, 8.308], [4.043, 1.859, 0.196], [6.756, 8.511, 8.559], [8.205, 8.375, 0.796]], "Si": [[5.382, 6.279, 0.959], [2.543, 1.576, 0.959], [3.061, 2.319, 3.975], [0.257, 3.647, 4.461], [2.524, 5.952, 0.557], [7.395, 3.492, 5.018], [5.217, 8.104, 9.061], [9.038, 0.431, 2.807], [0.749, 6.567, 8.73], [8.499, 5.672, 7.436], [9.108, 7.871, 2.123]]}}, "run_times": ["melt and quench on the learned potential PET-MAD-S 1.6 (with VASP's single points, to correct its pressure), 6 runs (97 to 104 atoms): 6,421 to 7,418 s each on 4 vCPUs (AMD EPYC).", "r²SCAN+rVV10 relaxation in VASP, 6 runs (97 to 104 atoms): 212 to 471 s each on 16 vCPUs (AMD EPYC, Intel Xeon).", "r²SCAN response to a field in VASP, 4 runs (97 to 104 atoms): 531 to 1,048 s each on 16 vCPUs (AMD EPYC, Intel Xeon).", "r²SCAN+rVV10 force constants in VASP, 4 runs (97 to 104 atoms): 484 to 602 s each on 16 vCPUs (AMD EPYC, Intel Xeon).", "r²SCAN+rVV10 elastic constants in VASP, 6 runs (97 to 104 atoms): 597 to 1,151 s each on 16 vCPUs (AMD EPYC, Intel Xeon).", "HSE06 levels in VASP, 4 runs (97 to 104 atoms): 76 to 159 s each on 16 vCPUs (AMD EPYC, Intel Xeon).", "r²SCAN optical spectrum in VASP, 4 runs (97 to 104 atoms): 345 to 779 s each on 16 vCPUs (AMD EPYC, Intel Xeon).", "r²SCAN response to a field in VASP (again, by damped steps, as the Born charges had missed their sum rule) (99 atoms): 1,623 s on 16 vCPUs (AMD EPYC)."]}